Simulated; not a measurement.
{"formula": "HfTa5Mo4", "space_group": "P4/mmm", "property": "relaxed structure and formation energy", "method": {"name": "r²SCAN", "program": "dft", "known_error": "On alloys and other crystals with few anions or none in our tests, it missed measured formation enthalpies by 0.05 eV per atom and volumes by 1.5% on average. Its competing phases and elements may have used any of our builds. Put on one zero, their energies agreed within 0.13 meV per atom in nine of ten, but about one magnetic run in fifty ended in another state."}, "notes": ["A learned potential took the relaxation's first steps, and DFT finished it. No distortion of lower symmetry was looked for, except any that an order of spins or orbitals brings, so the crystal may be unstable against one.", "The values with spin–orbit coupling rest on a further run, with no atom moved. All the others leave it out.", "The hull is built from a list of measured and predicted phases of these elements, in the same method. Most of those were relaxed by a learned potential and then loosely by DFT, which in a few left the potential's cell as it was.", "In our tests the cohesive energies of 22 transition metals missed by 0.4 eV per atom on average, and a compound carries its elements' errors in proportion.", "The states at the Fermi level are averaged over about 0.1 eV.", "A label such as Ta1 counts that element's sites, in the structure's order.", "The formation energy is relative to hcp Hf, bcc Ta and bcc Mo.", "Our list of phases has no other structure of this formula, so none was compared."], "structure": {"cell": {"a": 3.237, "c": 16.526}, "sites": [["Hf", "1a", 0, 0, 0], ["Ta", "1d", 0.5, 0.5, 0.5], ["Ta", "2h", 0.5, 0.5, 0.1174], ["Ta", "2h", 0.5, 0.5, 0.3068], ["Mo", "2g", 0, 0, 0.2078], ["Mo", "2g", 0, 0, 0.4034]], "relaxed_in": "r²SCAN", "before_relaxation": {"source": "a calculated one from the Alexandria database", "space_group": "P4/mmm", "cell": {"a": 3.242, "c": 16.64}, "sites": [["Hf", "1a", 0, 0, 0], ["Ta", "1d", 0.5, 0.5, 0.5], ["Ta", "2h", 0.5, 0.5, 0.1164], ["Ta", "2h", 0.5, 0.5, 0.3067], ["Mo", "2g", 0, 0, 0.2079], ["Mo", "2g", 0, 0, 0.4034]]}}, "values": {"formation_energy_eV_per_atom": -0.127, "energy_above_hull_meV_per_atom": 41, "cohesive_energy_eV_per_atom": 6.99, "band_gap_eV": 0.0, "states_at_fermi_level_per_eV_per_atom": 0.91, "unenhanced_sommerfeld_coefficient_mJ_per_K2_per_mol_of_atoms": 2.13, "density_g_per_cm3": 14.07, "volume_Å3_per_atom": 17.32, "magnetic_order": "none", "formation_energy_with_spin_orbit_eV_per_atom": -0.131, "band_gap_with_spin_orbit_eV": 0.0, "states_at_fermi_level_with_spin_orbit_per_eV_per_atom": 0.89, "dimensions_of_bonding": 3, "is_polar": false, "nearest_neighbours_Å": {"Ta–Mo": 2.73, "Hf–Ta": 3.0}, "neighbours": {"Hf": "8 Ta at 3.00 Å, 4 Hf at 3.24 Å and 2 Mo at 3.43 Å", "Ta1": "8 Mo at 2.79 Å and 6 Ta (2 at 3.19 and 4 at 3.24 Å)", "Ta2": "4 Mo at 2.73 Å, 4 Hf at 3.00 Å and 5 Ta (1 at 3.13 and 4 at 3.24 Å)", "Ta3": "8 Mo (4 at 2.79 and 4 at 2.81 Å) and 6 Ta (1 at 3.13, 1 at 3.19 and 4 at 3.24 Å)", "Mo1": "8 Ta (4 at 2.73 and 4 at 2.81 Å), 5 Mo (1 at 3.23 and 4 at 3.24 Å) and 1 Hf at 3.43 Å", "Mo2": "8 Ta at 2.79 Å and 6 Mo (1 at 3.19, 1 at 3.23 and 4 at 3.24 Å)"}, "lowest_mixture_of_other_formulas": [{"formula": "Ta3Mo2", "space_group": "R-3m", "share_of_atoms": 0.5, "formation_energy_eV_per_atom": -0.177, "structure_is_from": "Alexandria"}, {"formula": "TaMo", "space_group": "Pm-3m", "share_of_atoms": 0.4, "formation_energy_eV_per_atom": -0.199, "structure_is_from": "OQMD"}, {"formula": "Hf", "share_of_atoms": 0.1}], "energy_above_that_mixture_meV_per_atom": 41}, "notes_on_the_results": {"notes": ["No lower state came from starting with parallel or opposed spins."]}, "run_times": {"relaxation_and_ground_state": ["The learned potential PET-MAD, first guess at the structure, which DFT may not use (10 atoms): 14 s on 4 vCPUs (AMD EPYC).", "r²SCAN single point, 16 runs (10 atoms): from 10 s (50 k-points, spin-polarised) to 32 s (256 k-points, spin-polarised, light settings) on 4 vCPUs (AMD EPYC), summing to 6.0 min.", "r²SCAN single point, 4 runs (20 atoms, 128 k-points, spin-polarised, light settings): 12 to 18 s each on 16 vCPUs (AMD EPYC), summing to 59 s.", "r²SCAN relaxation, 2 runs (10 atoms): 10 s (256 k-points, 5 steps) and 12 s (484 k-points, 3 steps) on 16 vCPUs (AMD EPYC).", "r²SCAN single point with band energies (10 atoms, 288 k-points, bands at 141 k-points): 12 s on 16 vCPUs (AMD EPYC).", "r²SCAN single point with density of states (10 atoms, 98 k-points, 784-point k-mesh for the density of states): 22 s on 4 vCPUs (AMD EPYC).", "r²SCAN+SOC single point with density of states (10 atoms, 98 k-points, 784-point k-mesh for the density of states): 24 s on 16 vCPUs (AMD EPYC).", "Together these used 58 vCPU-minutes."]}}